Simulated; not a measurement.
{"material": "amorphous SiO₂/largely crystalline HfO₂ with an oxide layer of 75% Ba and 25% Dy", "family": "dipole layers between amorphous silica and largely crystalline hafnia", "design": {"dopant": "Ba", "codopant": "Dy", "share": 25}, "added_cations_1e14_per_cm2": {"Ba": 5.44, "Dy": 1.81}, "method": "Learned potentials made this structure. NEP89 quenched the two films, and PET-MAD relaxed them, and then, with every mass set to 25 u, melted the middle of the stack at 5000 K, held it at 3200 K for 4.5 ps, cooled it to 1400 K in 9 ps and then to 100 K, and relaxed it. r²SCAN in our DFT code at 500 eV (PAW, Γ point, dipole correction) then relaxed it for up to 12 steps, towards 0.12 eV/Å. Atoms tagged 0 stayed where the potentials put them, and those tagged 2 moved as one body. The undoped stacks' and crystalline oxides' values were calculated beforehand in our DFT code, with the same PAW files. A threshold shift is the vacuum step of a blank, which is the same stack with a layer of HfO₂, less this stack's. The learned potential is poor for open 4f shells, so it melted Y in place of Dy, and only the DFT relaxation tells the two apart. There Dy is trivalent, with its 4f electrons held in the core, so their levels are left out of the gap.", "check_against_measurements": "This method missed its check: for six elements, differences between mean shifts were 0.32 V off, where 0.25 was allowed and predicting no change gives 0.44. That supports a large change's direction, and not its size. The other quantities are unchecked. No measured shift was compared for Ba. Measured with Dy alone, in other stacks: about −0.25 V from a 1 nm cap, of which an unknown share reached the interface (Van Elshocht et al., Journal of Vacuum Science and Technology B 27, 209, 2009).", "limits": "There is no silicon channel, gate metal or fixed charge, and the layer was put at the interface by hand. The potentials have no explicit long-range electrostatics. PET-MAD's energies favour large dipoles more than r²SCAN's do, so it probably exaggerates differences between layers. The slab's free faces can set its gap. The melt's height is fixed by an assumed volume for each oxide, which the added thickness mostly repeats.", "note": "This is one small glass. Its step scatters from glass to glass by 0.6 to 1.2 V, depending on the layer, so only the mean of many is a prediction. A state's shares are as our DFT code divides it among the atoms, and another division would give other shares.", "caution": "Some of these results are doubtful; see the notes after them.", "zero_of_the_shifts": "The blank only adds HfO₂ to HfO₂, which should shift nothing, yet its vacuum step lies 0.26 ± 0.05 V from that of the stack with no layer, for an unknown cause. So the zero of these shifts is unsure by about that much, and those from the blank were mostly more negative than the measured ones.", "threshold_shift_of_all_cells_V": {"mean": -1.202, "standard_error": 0.08, "cells": 128, "mean_from_the_stack_with_no_layer": -0.937}, "r2SCAN": {"vacuum_step_hafnia_less_silica_eV": -1.457, "slab_gap_eV": 3.725, "highest_filled_state_shares": {"O": 0.94, "Si": 0.04, "Hf": 0.0, "Ba": 0.02, "Dy": 0.0}, "lowest_empty_state_shares": {"O": 0.39, "Si": 0.0, "Hf": 0.61, "Ba": 0.0, "Dy": 0.0}, "threshold_shift_V": 0.042, "largest_force_left_eV_per_angstrom": 0.09, "dopants": {"Ba": {"effective_coordination_number": 5.4, "oxygen_bond_angstrom": 2.727, "share_of_its_oxygens_on_Si": 0.61, "share_of_its_oxygens_on_Hf": 0.43}, "Dy": {"effective_coordination_number": 5.02, "oxygen_bond_angstrom": 2.222, "share_of_its_oxygens_on_Si": 0.73, "share_of_its_oxygens_on_Hf": 0.27}}, "Si_O_Si_bridges": 42, "oxygens_on_one_Si": 13, "O_O_bonds": 0}, "structure_from_the_learned_potentials": {"cell_angstrom": [10.5, 10.5, 30.0], "elements": "O O O O O Si Si O Si Si Si O Si Si O O O Si O Si Si O O Si Si Si O O O O O Si O O O O O O O O Si O O O Si O O O O O O O O Si O O O Si Si O Si Si Si O Si O Si O O O O O Hf O O O Hf O Hf O O O O O O O Hf O O O Hf Hf O O O O Hf O O O O O O Hf Hf O Hf O Hf O O Hf O O Hf Hf O O Hf O Hf O Hf O Hf O Hf O O Hf O Hf O O Hf O O O O O O O Hf Hf O O O Ba Dy O Ba Dy O Ba O O O Ba O Ba Ba", "tags": "10101100000011110010110100110001001100111010000101011100101101001011011021122222121211221221222121211111111222211122211221121112221212122121121111111111111111111", "positions_angstrom": [[1.044, 0.184, 15.799], [6.463, 9.793, 5.451], [8.533, 6.493, 12.398], [7.145, 3.904, 5.832], [4.625, 9.064, 12.279], [9.382, 0.792, 9.209], [5.062, 9.721, 6.289], [4.737, 3.018, 6.375], [2.286, 0.317, 6.368], [1.471, 7.931, 7.637], [6.609, 5.971, 8.724], [3.157, 4.156, 8.105], [1.238, 1.548, 14.944], [8.617, 8.083, 12.882], [1.234, 8.187, 9.218], [2.687, 2.259, 15.324], [5.326, 6.929, 8.349], [5.747, 4.28, 6.566], [8.888, 8.127, 14.459], [3.699, 2.698, 7.564], [0.175, 8.665, 10.605], [4.952, 2.686, 11.257], [3.79, 0.089, 5.732], [5.698, 1.992, 12.516], [8.681, 3.822, 6.4], [6.807, 9.943, 8.718], [10.112, 10.11, 9.981], [3.493, 0.52, 10.743], [4.597, 8.189, 6.179], [6.177, 4.528, 8.117], [0.676, 4.201, 8.744], [3.839, 1.995, 10.267], [8.748, 3.639, 8.019], [8.982, 10.395, 5.512], [9.627, 9.016, 12.086], [7.052, 6.134, 10.273], [1.889, 9.407, 7.08], [8.011, 6.479, 8.003], [9.705, 2.211, 9.987], [7.741, 0.694, 9.212], [2.181, 4.271, 9.436], [4.516, 2.015, 8.783], [4.458, 1.524, 13.511], [9.978, 0.842, 7.728], [9.97, 1.032, 6.112], [5.452, 10.163, 7.828], [8.366, 7.775, 5.689], [2.454, 2.855, 10.228], [2.732, 6.909, 7.385], [9.214, 8.99, 16.833], [0.962, 0.732, 5.504], [1.219, 1.182, 13.364], [4.171, 10.489, 15.573], [9.668, 7.751, 15.881], [9.45, 2.54, 5.752], [2.49, 1.681, 7.242], [9.628, 7.358, 10.231], [7.912, 9.303, 6.03], [6.068, 9.512, 11.764], [6.332, 9.222, 10.129], [9.066, 6.73, 6.744], [8.654, 6.198, 10.779], [4.341, 6.862, 7.04], [4.889, 5.607, 6.135], [4.186, 1.544, 15.168], [9.337, 5.275, 6.062], [9.744, 3.713, 9.297], [5.239, 2.567, 15.833], [0.046, 7.358, 7.074], [2.445, 5.501, 10.355], [9.209, 4.705, 10.472], [7.828, 9.237, 7.664], [9.601, 9.361, 23.009], [10.391, 5.817, 21.005], [3.139, 4.855, 18.275], [0.214, 0.611, 22.73], [6.932, 7.611, 24.1], [5.781, 2.361, 24.539], [4.342, 2.359, 23.02], [2.973, 9.353, 24.482], [9.342, 9.296, 20.919], [0.529, 5.862, 24.545], [8.318, 1.518, 18.417], [5.782, 5.864, 24.539], [9.676, 2.237, 20.936], [0.124, 0.408, 19.083], [6.933, 4.112, 24.105], [2.972, 5.856, 24.493], [4.456, 9.33, 20.927], [0.214, 4.11, 22.733], [9.598, 2.362, 23.012], [3.224, 7.826, 20.328], [2.936, 0.61, 22.534], [5.462, 4.109, 22.724], [2.973, 2.352, 24.498], [6.769, 6.766, 18.487], [9.6, 5.862, 23.008], [1.638, 3.001, 20.129], [0.529, 2.359, 24.549], [5.395, 4.211, 19.242], [4.362, 2.425, 20.905], [10.313, 4.672, 18.248], [4.252, 7.736, 18.59], [6.766, 2.134, 17.149], [10.341, 4.008, 20.111], [1.619, 7.344, 19.169], [0.145, 7.749, 20.376], [5.463, 7.608, 22.714], [4.344, 5.857, 23.019], [2.939, 7.597, 22.534], [8.22, 2.365, 24.477], [7.372, 7.692, 20.313], [6.831, 1.885, 20.579], [3.801, 5.902, 20.85], [1.681, 7.607, 24.119], [1.68, 4.106, 24.125], [8.189, 4.111, 22.52], [1.607, 9.198, 20.864], [4.908, 5.936, 17.993], [8.189, 0.615, 22.52], [6.93, 0.612, 24.103], [8.315, 4.263, 19.709], [1.566, 0.693, 20.387], [8.22, 9.362, 24.47], [3.402, 4.056, 20.092], [0.726, 7.397, 15.83], [8.482, 0.667, 20.211], [2.937, 4.099, 22.541], [0.53, 9.359, 24.546], [4.346, 9.358, 23.011], [6.656, 5.996, 21.047], [1.682, 0.607, 24.121], [8.85, 6.36, 16.257], [0.217, 7.612, 22.725], [6.686, 3.991, 20.747], [5.782, 9.361, 24.533], [8.221, 5.865, 24.472], [3.152, 0.515, 19.346], [8.191, 7.609, 22.518], [9.02, 7.221, 19.297], [6.906, 9.694, 19.964], [5.46, 0.611, 22.718], [8.412, 5.496, 18.003], [5.157, 0.608, 20.039], [0.002, 2.483, 15.419], [7.104, 8.657, 12.687], [6.852, 2.886, 13.138], [6.754, 4.993, 14.625], [2.753, 10.305, 12.545], [7.333, 4.119, 17.031], [2.405, 9.038, 17.028], [9.694, 0.638, 16.936], [7.707, 0.96, 15.904], [6.385, 9.126, 16.554], [6.448, 0.584, 12.036], [5.609, 0.827, 18.139], [1.513, 8.824, 11.565], [9.075, 1.341, 12.847], [5.051, 6.251, 16.119], [1.423, 4.82, 16.317], [3.52, 7.611, 10.386]]}, "structure_after_r2SCAN": {"cell_angstrom": [10.5, 10.5, 30.0], "elements": "O O O O O Si Si O Si Si Si O Si Si O O O Si O Si Si O O Si Si Si O O O O O Si O O O O O O O O Si O O O Si O O O O O O O O Si O O O Si Si O Si Si Si O Si O Si O O O O O Hf O O O Hf O Hf O O O O O O O Hf O O O Hf Hf O O O O Hf O O O O O O Hf Hf O Hf O Hf O O Hf O O Hf Hf O O Hf O Hf O Hf O Hf O Hf O O Hf O Hf O O Hf O O O O O O O Hf Hf O O O Ba Dy O Ba Dy O Ba O O O Ba O Ba Ba", "tags": "10101100000011110010110100110001001100111010000101011100101101001011011021122222121211221221222121211111111222211122211221121112221212122121121111111111111111111", "positions_angstrom": [[1.11, -0.173, 15.752], [6.463, 9.793, 5.451], [8.564, 6.381, 12.389], [7.145, 3.904, 5.832], [4.626, 8.948, 12.204], [9.378, 0.772, 9.216], [5.062, 9.721, 6.289], [4.737, 3.018, 6.375], [2.286, 0.317, 6.368], [1.471, 7.931, 7.637], [6.609, 5.971, 8.724], [3.157, 4.156, 8.105], [1.282, 1.24, 14.979], [8.61, 7.961, 12.873], [1.217, 8.18, 9.21], [2.726, 1.941, 15.374], [5.326, 6.929, 8.349], [5.747, 4.28, 6.566], [8.84, 7.996, 14.461], [3.699, 2.698, 7.564], [0.148, 8.619, 10.602], [4.952, 2.578, 11.267], [3.79, 0.089, 5.732], [5.691, 1.849, 12.507], [8.681, 3.822, 6.4], [6.807, 9.943, 8.718], [10.056, 10.055, 9.988], [3.447, 0.466, 10.697], [4.597, 8.189, 6.179], [6.177, 4.528, 8.117], [0.676, 4.201, 8.744], [3.824, 1.944, 10.256], [8.748, 3.639, 8.019], [8.982, 10.395, 5.512], [9.627, 8.911, 12.108], [7.055, 6.108, 10.272], [1.889, 9.407, 7.08], [8.011, 6.479, 8.003], [9.738, 2.183, 9.97], [7.731, 0.697, 9.209], [2.176, 4.248, 9.434], [4.516, 2.015, 8.783], [4.437, 1.361, 13.472], [9.978, 0.842, 7.728], [9.97, 1.032, 6.112], [5.452, 10.163, 7.828], [8.366, 7.775, 5.689], [2.464, 2.836, 10.221], [2.732, 6.909, 7.385], [9.287, 8.672, 16.853], [0.962, 0.732, 5.504], [1.207, 1.001, 13.385], [4.236, 10.175, 15.452], [9.661, 7.477, 15.818], [9.45, 2.54, 5.752], [2.49, 1.681, 7.242], [9.622, 7.307, 10.216], [7.912, 9.303, 6.03], [6.076, 9.396, 11.724], [6.35, 9.161, 10.094], [9.066, 6.73, 6.744], [8.66, 6.141, 10.763], [4.341, 6.862, 7.04], [4.889, 5.607, 6.135], [4.222, 1.248, 15.133], [9.337, 5.275, 6.062], [9.753, 3.675, 9.288], [5.283, 2.249, 15.804], [0.046, 7.358, 7.074], [2.42, 5.462, 10.381], [9.207, 4.657, 10.46], [7.828, 9.237, 7.664], [9.569, 8.965, 22.906], [10.392, 5.424, 20.893], [3.111, 4.492, 18.215], [0.182, 0.215, 22.627], [6.901, 7.215, 23.997], [5.749, 1.965, 24.436], [4.31, 1.963, 22.917], [2.941, 8.957, 24.379], [9.291, 8.886, 20.819], [0.497, 5.466, 24.442], [8.324, 1.174, 18.359], [5.75, 5.468, 24.436], [9.616, 1.888, 20.852], [0.097, 0.057, 19.092], [6.902, 3.716, 24.002], [2.94, 5.46, 24.39], [4.448, 8.937, 20.834], [0.183, 3.713, 22.63], [9.567, 1.965, 22.909], [3.2, 7.45, 20.232], [2.904, 0.214, 22.431], [5.43, 3.713, 22.62], [2.941, 1.956, 24.395], [6.76, 6.398, 18.382], [9.568, 5.465, 22.905], [1.616, 2.596, 20.005], [0.498, 1.962, 24.446], [5.374, 3.803, 19.175], [4.281, 1.976, 20.8], [10.32, 4.322, 18.139], [4.257, 7.361, 18.526], [6.839, 1.822, 17.049], [10.329, 3.625, 19.99], [1.596, 7.018, 19.043], [0.128, 7.366, 20.268], [5.431, 7.211, 22.611], [4.312, 5.461, 22.916], [2.907, 7.201, 22.431], [8.188, 1.969, 24.374], [7.347, 7.317, 20.221], [6.796, 1.506, 20.492], [3.771, 5.517, 20.75], [1.65, 7.21, 24.016], [1.648, 3.71, 24.022], [8.157, 3.715, 22.417], [1.585, 8.818, 20.805], [4.887, 5.553, 17.942], [8.157, 0.219, 22.417], [6.898, 0.216, 24.0], [8.313, 3.914, 19.59], [1.628, 0.298, 20.308], [8.189, 8.966, 24.367], [3.386, 3.655, 20.006], [0.7, 7.073, 15.686], [8.484, 0.288, 20.139], [2.905, 3.703, 22.438], [0.499, 8.963, 24.443], [4.314, 8.962, 22.908], [6.621, 5.618, 20.938], [1.65, 0.211, 24.018], [8.795, 6.107, 16.158], [0.185, 7.216, 22.622], [6.709, 3.616, 20.651], [5.75, 8.965, 24.43], [8.189, 5.469, 24.369], [3.148, 0.05, 19.185], [8.159, 7.213, 22.415], [8.999, 6.833, 19.215], [6.88, 9.318, 19.817], [5.428, 0.215, 22.615], [8.437, 5.165, 17.898], [5.16, 0.216, 19.913], [0.055, 2.145, 15.535], [7.103, 8.521, 12.635], [6.843, 2.719, 13.171], [6.696, 4.823, 14.577], [2.764, 10.196, 12.509], [7.342, 3.815, 16.919], [2.528, 8.59, 16.823], [9.782, 0.304, 16.947], [7.828, 0.674, 15.807], [6.466, 8.814, 16.626], [6.449, 0.456, 12.028], [5.656, 0.5, 18.03], [1.495, 8.758, 11.549], [8.999, 1.078, 13.145], [4.906, 5.894, 16.071], [1.471, 4.512, 16.22], [3.496, 7.567, 10.323]]}, "notes_on_the_results": {"known_limit": "Where our DFT code holds a lanthanide's 4f shell in the core, it uses pslibrary's PAW files with an added f projector. That projector was set by agreement with VASP, so a repeat in VASP isn't wholly independent. "}, "run_times": ["melt and quench of 2 cells with the learned potential PET-MAD, 64 runs (161 atoms): 2,192 to 5,043 s each on 4 vCPUs (AMD EPYC, Intel Xeon).", "r²SCAN relaxation in our DFT code, 128 runs (161 atoms): 113 to 1,314 s each on 16 vCPUs (AMD EPYC, Intel Xeon).", "HSE06 single point in our DFT code, 4 runs (161 atoms): 537 to 1,134 s each on 16 vCPUs (AMD EPYC, Intel Xeon)."]}